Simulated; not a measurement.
{"material": "amorphous Ga₆₀Sn₄₀ oxide", "family": "amorphous oxide semiconductors", "design": {"base": "Sn", "second": "Ga", "second_percent": 60, "third": null, "third_percent": 0, "fourth": null, "fourth_percent": 0}, "nominal_atomic_percent": {"Ga": 22.22, "O": 62.96, "Sn": 14.81}, "method": "One cell of this glass, which learned potentials quenched from the melt and DFT then relaxed. One cell's values scatter about the glass's. Springs kept the hot anions from pairing. So fast a quench leaves more disorder than a real glass has, and the composition may really crystallise or unmix. VASP then calculated the cells in r²SCAN+rVV10 at one k-point, without spin. A cell counts as relaxed if no force is over 0.15 eV/Å. A learned potential proposes how the ions follow a strain or a field, and directions in which it slides are pinned. That can leave one cell's modulus a fifth too high. The moduli are Voigt's averages, an upper bound. Neighbours are counted within 1.32 times the cation's usual distance to its three nearest anions, and their means are over the cations. The mean bond length averages each kind of bond's median. The formation energy is from the elements' crystals and molecules, whose runs had their own cutoff and k-meshes, with no correction. The electrons' responses are plain r²SCAN's. ε∞ is from our DFT code, by perturbation theory on a 3×3×3 mesh, with the cells as VASP had relaxed them. The ions' part of κ is VASP's, with Born charges from a finite field at one k-point. The spectrum is VASP's, of independent electrons on a 3×3×3 mesh, with the empty bands raised by HSE06's shift. Tauc's line is fitted where α is 30,000 to 200,000 per cm, and no gap is given where it ends well below the cells' lowest transitions. The index is at 633 nm, from our DFT code's ε∞, with that spectrum's dispersion.", "check_against_measurements": {"summary": "Against measurements on dense films and bulk glasses of oxides and oxynitrides, this method's mean error, and its root-mean-square error in a change, were: density 1% low and 5% (45 cases); Young's modulus 18% low and 21% (29 cases); index 1% high and 3% (34 cases); dielectric constant κ 3% low and 37% (76 cases); Tauc gap 13% low and 23% (31 cases, and 1 with no value). Over amorphous materials of all sorts, they were 1% high and 2% for 50 bond lengths, and 1% high and 13% for 53 coordination numbers. No formation energy or thermal conductivity was compared. Those cases had ε∞ from VASP's finite field at one k-point, so the index and κ with our DFT code's ε∞ haven't been compared with measurements.", "properties": {"density": {"bar": "met", "least_change_taken_as_resolved": "12%"}, "Young's modulus": {"bar": "missed, with an error in a change of 21% (23% among films), against a bar of 11% and 64% for predicting no change", "least_change_taken_as_resolved": "26%"}, "refractive index": {"bar": "missed, with an error in a change of 4.1% among films, against a bar of 3.5% and 19% for predicting no change", "least_change_taken_as_resolved": "7%"}, "dielectric constant κ": {"bar": "missed, with an error in a change of 37% (45% among films), against a bar of 15% and 90% for predicting no change", "least_change_taken_as_resolved": "57%"}, "mean bond length": {"bar": "missed, with an error in a change of 2.7% among films, against a bar of 2% and 22% for predicting no change", "least_change_taken_as_resolved": "4%"}, "mean coordination number": {"bar": "missed, with an error in a change of 13% (15% among films), against a bar of 10% and 69% for predicting no change", "least_change_taken_as_resolved": "17%"}}}, "atoms_in_the_cell": {"Ga": 22, "O": 63, "Sn": 15}, "density_g_per_cm3": 5.953, "youngs_modulus_gpa": 130.276, "mean_coordination": 5.216, "mean_bond_length_angstrom": 1.979, "formation_energy_ev_per_atom": -1.878, "static_dielectric_constant": 13.537, "refractive_index": 2.035, "bulk_modulus_gpa": 120.401, "shear_modulus_gpa": 49.36, "electronic_dielectric_constant": 3.983, "hse06_gap_between_levels_at_gamma_ev": 2.79, "failures": [], "structure_from_the_learned_potential": {"cubic_cell_side_angstrom": 10.666, "positions_angstrom": {"Ga": [[5.272, 0.249, 3.623], [9.323, 7.748, 9.908], [2.496, 5.312, 2.85], [4.097, 10.326, 10.36], [9.413, 2.486, 7.679], [7.201, 9.903, 6.161], [4.476, 4.97, 0.273], [5.564, 2.465, 10.257], [9.964, 9.652, 7.432], [5.361, 3.017, 2.749], [7.827, 0.079, 9.47], [10.1, 2.181, 0.249], [5.123, 7.778, 7.008], [1.155, 5.171, 10.496], [8.118, 8.551, 3.628], [2.528, 7.286, 5.705], [10.472, 2.688, 3.47], [1.423, 0.651, 8.337], [8.23, 6.868, 6.742], [8.026, 1.061, 3.308], [6.088, 3.291, 7.575], [7.622, 6.192, 2.004]], "O": [[9.567, 1.798, 2.072], [1.735, 7.054, 7.375], [3.405, 10.199, 8.583], [2.584, 9.258, 0.158], [3.95, 4.37, 3.792], [9.985, 6.428, 5.858], [6.26, 0.9, 9.637], [6.66, 3.737, 9.286], [9.327, 3.053, 9.462], [6.699, 7.368, 7.814], [4.147, 3.852, 9.529], [5.292, 9.113, 0.337], [7.843, 9.005, 9.943], [1.377, 3.754, 3.351], [8.239, 4.633, 1.247], [0.856, 9.548, 8.564], [7.356, 5.531, 5.63], [5.415, 9.6, 6.643], [9.521, 7.868, 8.012], [2.033, 6.824, 10.383], [8.638, 5.379, 7.962], [0.999, 0.967, 0.723], [10.219, 5.926, 9.841], [2.858, 4.558, 1.062], [8.163, 10.372, 7.605], [6.425, 3.528, 4.239], [4.308, 7.656, 8.656], [1.502, 4.673, 8.615], [7.083, 8.125, 2.117], [0.829, 6.162, 2.102], [1.152, 1.34, 4.015], [2.05, 0.714, 6.537], [1.763, 6.176, 4.51], [3.572, 2.154, 2.577], [4.076, 1.396, 0.204], [10.322, 0.941, 7.822], [4.204, 1.151, 4.9], [7.652, 2.622, 6.874], [9.506, 4.335, 3.768], [6.916, 0.011, 4.546], [2.73, 9.093, 5.504], [5.554, 3.658, 1.062], [0.703, 3.514, 0.572], [9.024, 1.978, 4.57], [0.977, 9.373, 2.826], [4.393, 6.91, 5.594], [10.263, 9.539, 5.625], [9.266, 0.513, 10.548], [4.63, 2.023, 7.633], [7.794, 6.678, 10.46], [9.005, 6.999, 3.129], [4.438, 9.461, 3.074], [10.454, 8.528, 0.564], [10.079, 3.771, 6.537], [8.888, 10.088, 2.913], [5.277, 6.551, 0.447], [2.096, 2.12, 9.166], [2.317, 3.52, 6.106], [7.72, 8.272, 5.437], [6.325, 1.377, 2.525], [5.952, 6.134, 3.102], [3.249, 7.071, 2.369], [4.959, 4.488, 6.783]], "Sn": [[0.016, 5.602, 7.596], [6.213, 7.798, 9.775], [1.231, 10.205, 4.832], [2.443, 2.413, 0.769], [10.293, 10.334, 1.494], [10.511, 6.024, 3.938], [5.089, 7.863, 2.138], [1.648, 7.947, 1.435], [5.45, 5.241, 4.912], [8.298, 3.755, 5.285], [3.051, 3.474, 7.906], [8.326, 4.781, 9.909], [3.985, 0.308, 6.758], [2.368, 8.254, 8.961], [2.743, 2.634, 4.404]]}}, "structure_relaxed_by_dft": {"cubic_cell_side_angstrom": 10.644, "positions_angstrom": {"Ga": [[5.241, 0.259, 3.593], [9.307, 7.723, 9.89], [2.509, 5.315, 2.836], [4.129, 10.323, 10.322], [9.394, 2.468, 7.648], [7.183, 9.901, 6.139], [4.455, 4.968, 0.269], [5.559, 2.461, 10.256], [9.942, 9.631, 7.417], [5.325, 3.022, 2.751], [7.792, 0.074, 9.448], [10.059, 2.174, 0.251], [5.129, 7.759, 6.98], [1.138, 5.168, 10.535], [8.125, 8.523, 3.629], [2.532, 7.287, 5.697], [10.432, 2.686, 3.46], [1.433, 0.634, 8.346], [8.229, 6.848, 6.724], [7.999, 1.066, 3.286], [6.062, 3.283, 7.564], [7.629, 6.153, 2.008]], "O": [[9.518, 1.794, 2.069], [1.739, 7.035, 7.365], [3.386, 10.191, 8.556], [2.601, 9.25, 0.17], [3.948, 4.359, 3.78], [9.99, 6.398, 5.832], [6.194, 0.861, 9.614], [6.676, 3.698, 9.276], [9.337, 3.056, 9.428], [6.69, 7.324, 7.803], [4.171, 3.856, 9.486], [5.303, 9.096, 0.345], [7.827, 8.972, 9.916], [1.333, 3.809, 3.41], [8.251, 4.589, 1.242], [0.845, 9.504, 8.574], [7.353, 5.523, 5.599], [5.407, 9.589, 6.641], [9.501, 7.84, 7.983], [2.044, 6.811, 10.37], [8.631, 5.343, 7.935], [0.987, 0.948, 0.712], [10.197, 5.921, 9.829], [2.843, 4.53, 1.058], [8.141, 10.361, 7.592], [6.401, 3.494, 4.255], [4.304, 7.649, 8.632], [1.502, 4.66, 8.625], [7.083, 8.103, 2.117], [0.831, 6.135, 2.052], [1.145, 1.352, 3.989], [2.025, 0.747, 6.518], [1.769, 6.226, 4.46], [3.515, 2.157, 2.573], [4.066, 1.408, 0.222], [10.31, 0.926, 7.814], [4.178, 1.162, 4.877], [7.629, 2.601, 6.864], [9.429, 4.321, 3.727], [6.886, 0.025, 4.52], [2.739, 9.11, 5.518], [5.549, 3.677, 1.071], [0.677, 3.503, 0.625], [9.004, 1.955, 4.577], [0.994, 9.365, 2.828], [4.394, 6.906, 5.552], [10.24, 9.514, 5.598], [9.222, 0.503, 10.532], [4.597, 2.022, 7.587], [7.767, 6.643, 10.451], [9.02, 6.977, 3.117], [4.417, 9.423, 3.082], [10.436, 8.502, 0.573], [10.073, 3.751, 6.497], [8.876, 10.064, 2.905], [5.251, 6.551, 0.438], [2.088, 2.127, 9.172], [2.318, 3.57, 6.094], [7.7, 8.255, 5.433], [6.293, 1.384, 2.484], [5.949, 6.1, 3.087], [3.262, 7.053, 2.349], [4.955, 4.512, 6.772]], "Sn": [[0.031, 5.578, 7.578], [6.201, 7.774, 9.752], [1.227, 10.196, 4.815], [2.418, 2.394, 0.764], [10.267, 10.307, 1.487], [10.506, 5.958, 3.911], [5.095, 7.848, 2.133], [1.66, 7.943, 1.44], [5.449, 5.23, 4.901], [8.274, 3.736, 5.277], [3.034, 3.469, 7.899], [8.321, 4.763, 9.889], [3.959, 0.301, 6.722], [2.371, 8.232, 8.959], [2.718, 2.648, 4.408]]}}, "run_times": ["r²SCAN response to a field in our DFT code, 4 runs (97 to 100 atoms): 27 to 29 s each on one H100."]}